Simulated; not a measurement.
{"formula": "Li2ZrGeTe4", "space_group": "P2/m", "property": "relaxed structure and formation energy", "method": {"name": "r²SCAN+rVV10", "program": "dft"}, "notes": ["A learned potential took the relaxation's first steps, and DFT finished it. No distortion of lower symmetry was looked for, except any that an order of spins or orbitals brings, so the crystal may be unstable against one.", "The values with spin–orbit coupling rest on a further run, with no atom moved. All the others leave it out.", "The hull is built from a list of measured and predicted phases of these elements, in the same method. Most of those were relaxed by a learned potential and then loosely by DFT, which in a few left the potential's cell as it was.", "In our tests the cohesive energies of 22 transition metals missed by 0.4 eV per atom on average, and a compound carries its elements' errors in proportion.", "A label such as Li1 counts that element's sites, in the structure's order.", "Our list of phases has no other structure of this formula, so none was compared."], "caution": "Some of these results are doubtful; see the notes after them.", "values": {"formation_energy_eV_per_atom": -0.82, "energy_above_hull_meV_per_atom": 45, "cohesive_energy_eV_per_atom": 3.73, "band_gap_eV": 0.0, "states_at_fermi_level_per_eV_per_atom": 0.019, "unenhanced_sommerfeld_coefficient_mJ_per_K2_per_mol_of_atoms": 0.04, "density_g_per_cm3": 5.51, "volume_Å3_per_atom": 25.91, "magnetic_order": "none", "formation_energy_with_spin_orbit_eV_per_atom": -0.813, "band_gap_with_spin_orbit_eV": 0.0, "states_at_fermi_level_with_spin_orbit_per_eV_per_atom": 0.02, "dimensions_of_bonding": 3, "is_polar": false, "nearest_neighbours_Å": {"Zr–Te": 2.89, "Ge–Te": 2.92, "Li–Te": 2.98}, "neighbours": {"Li1": "6 Te at 2.98 Å [LiTe₆ octahedron]", "Li2": "6 Te (4 at 3.00 and 2 at 3.01 Å) [LiTe₆ octahedron]", "Zr": "6 Te (2 at 2.89 and 4 at 2.93 Å) [ZrTe₆ octahedron]", "Ge": "6 Te (2 at 2.92 and 4 at 2.95 Å) [GeTe₆ octahedron]", "Te1": "1 Ge at 2.92 Å, 2 Zr at 2.93 Å and 3 Li (1 at 2.98 and 2 at 3.00 Å)", "Te2": "1 Zr at 2.89 Å, 2 Ge at 2.95 Å and 3 Li (2 at 2.98 and 1 at 3.01 Å)"}, "lowest_mixture_of_other_formulas": [{"formula": "Li2Te", "space_group": "Fm-3m", "share_of_atoms": 0.375, "formation_energy_eV_per_atom": -1.178, "structure_is_from": "the Materials Project"}, {"formula": "ZrGeTe4", "space_group": "Cmc2_1", "share_of_atoms": 0.375, "formation_energy_eV_per_atom": -0.602, "structure_is_from": "the Materials Project"}, {"formula": "ZrTe2", "space_group": "P-3m1", "share_of_atoms": 0.188, "formation_energy_eV_per_atom": -1.057, "structure_is_from": "the Materials Project"}, {"formula": "Ge", "share_of_atoms": 0.062}], "energy_above_that_mixture_meV_per_atom": 45}, "structure": {"cell": {"a": 7.216, "b": 4.154, "c": 7.304, "beta": 108.73}, "sites": [["Li", "1a", 0, 0, 0], ["Li", "1f", 0, 0.5, 0.5], ["Zr", "1e", 0.5, 0.5, 0], ["Ge", "1g", 0.5, 0, 0.5], ["Te", "2m", 0.2587, 0, 0.7532], ["Te", "2n", 0.2569, 0.5, 0.2473]], "relaxed_in": "r²SCAN+rVV10", "before_relaxation": {"source": "a calculated one from the Alexandria database", "space_group": "P2/m", "cell": {"a": 7.261, "b": 4.182, "c": 7.353, "beta": 108.78}, "sites": [["Li", "1a", 0, 0, 0], ["Li", "1f", 0, 0.5, 0.5], ["Zr", "1e", 0.5, 0.5, 0], ["Ge", "1g", 0.5, 0, 0.5], ["Te", "2m", 0.2584, 0, 0.7533], ["Te", "2n", 0.2562, 0.5, 0.2464]]}}, "notes_on_the_results": {"notes": ["The states at the Fermi level are averaged over about 0.1 eV. The mesh of k-points doesn't resolve so few, so they and the Sommerfeld coefficient are only rough.", "Through its 6 Te, Li1 shares edges with 6 Li, 4 Zr and 2 Ge, and corners with 6 Ge. Through its 6 Te, Li2 shares edges with 6 Li, 2 Zr and 4 Ge, and corners with 6 Zr. Through its 6 Te, Zr shares edges with 6 Li, 2 Zr and 4 Ge, and corners with 6 Li. Through its 6 Te, Ge shares edges with 6 Li, 4 Zr and 2 Ge, and corners with 6 Li.", "The formation energy is relative to bcc Li, ω-Zr (lower in r²SCAN+rVV10 than its usual form), diamond Ge and trigonal Te.", "No lower state came from starting with parallel spins.", "It has no gap, as the valence and conduction bands overlap, by at least 0.09 eV.", "With spin–orbit coupling it has no gap, as the valence and conduction bands overlap by at least 0.10 eV. Without it there is none, as they overlap by at least 0.09 eV. The two overlaps come from different k-points, so a change in them needn't all be the coupling's.", "Its bands, in r²SCAN+rVV10, touch or overlap only slightly, and that functional can close a real gap."], "on_the_method": {"known_error": "On compounds with a large volume per atom in our tests, it missed measured formation enthalpies by 0.06 eV per atom and volumes by 1.7% on average. Its competing phases and elements may have used any of our builds. Put on one zero, their energies agreed within 0.13 meV per atom in nine of ten, but about one magnetic run in fifty ended in another state."}}, "run_times": {"relaxation_and_ground_state": ["The learned potential PET-MAD, first guess at the structure, which DFT may not use (8 atoms): 9 s on 4 vCPUs (AMD EPYC).", "r²SCAN+rVV10 single point, 2 runs (8 atoms): 10 s (144 k-points, light settings) and 12 s (48 k-points, spin-polarised) on 4 vCPUs (Intel Xeon).", "r²SCAN+rVV10 single point, 4 runs (8 atoms): from 9 s (420 k-points) to 15 s (144 k-points, spin-polarised, light settings) on 16 vCPUs (Intel Xeon), summing to 46 s.", "r²SCAN+rVV10 relaxation (8 atoms, 200 k-points, 6 steps): 13 s on 16 vCPUs (Intel Xeon).", "r²SCAN+rVV10 single point with band energies, 4 runs (8 atoms, 240 k-points): from 5 s (bands at 18 k-points) to 30 s (bands at 1,018 k-points) on 16 vCPUs, summing to 55 s.", "r²SCAN+rVV10 single point with density of states (8 atoms, 96 k-points, 768-point k-mesh for the density of states): 10 s on 16 vCPUs (Intel Xeon).", "r²SCAN+rVV10+SOC single point with density of states (8 atoms, 96 k-points, 768-point k-mesh for the density of states): 18 s on 16 vCPUs (AMD EPYC).", "r²SCAN+rVV10+SOC single point with band energies (8 atoms, 96 k-points, bands at 12 k-points): 11 s on 16 vCPUs (Intel Xeon).", "Together these used 43 vCPU-minutes."]}}